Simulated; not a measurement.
{"formula": "Si2(CN2)N2", "space_group": "Aea2", "property": "surface energy and band edges", "of": {"face": "(1 0 0)", "termination": "N, with Si at 0.16 Å beneath it as cut"}, "method": {"name": "r²SCAN on a slab, with HSE06 for the band edges that are marked so", "program": "dft", "known_error": "In our tests on ten faces, ionisation energies were on average 0.4 eV off in HSE06 and 0.8 in r²SCAN, and up to 1.1 and 1.7 too low (MgO), and seven faces' affinities 0.3 and 0.4 eV off on average, and up to 0.9 and 1.2; the surface energy is untested."}, "notes": ["The band edges are the crystal's own, and leave out the face's states in the gap.", "The cut breaks 5.9 Si–N (1.73 Å) bonds per nm², for the two new faces together.", "The slab is bare and stoichiometric. A learned potential (PET-OMat) chose its cut and starting positions, from which r²SCAN relaxed it, with its middle held. A reconstruction may have been missed.", "The remaining notes are on the crystal's structure and ground state.", "The gap in r²SCAN is typically 20 to 30% too narrow, by our tests."], "values": {"surface_energy_J_per_m2": 1.38, "ionisation_energy_eV": 7.08, "electron_affinity_eV": 2.15, "ionisation_energy_hse06_eV": 7.68, "electron_affinity_hse06_eV": 1.91, "gap_at_face_eV": 4.33, "filled_surface_states_above_valence_top_eV": 0.26, "empty_surface_states_below_conduction_bottom_eV": 0.34, "tensile_surface_stress_averaged_over_directions_N_per_m": 1.1, "outer_atoms_move_out_from_slab_middle_A": {"N": -0.08}}, "structure": {"cell": {"a": 5.469, "b": 13.925, "c": 4.85}, "sites": [["Si", "8b", 0.0971, 0.2023, 0], ["C", "4a", 0, 0, 0.0488], ["N", "8b", 0.0289, 0.0856, 0.0552], ["N", "8b", 0.1257, 0.2281, 0.6544]], "relaxed_in": "r²SCAN", "starting_structure": "a calculated one from the Materials Project", "slab": {"atoms": 42, "thickness_A": 16.4, "surface_cell": {"a": 4.85, "b": 7.37, "gamma": 109.2}}}, "ground_state": {"method": "r²SCAN", "program": "dft", "energy_above_hull_meV_per_atom": 85, "magnetic_order": "none"}, "run_times": {"this_property": ["The learned potential PET-OMat, first guess at the structure, which DFT may not use (14 atoms): 17 s on 4 vCPUs (AMD EPYC).", "The learned potential PET-OMat, screening and relaxations of candidate slabs, 4 runs (at most 128 atoms): from 2.5 min (1 face) to 9.6 min (13 faces) on 16 vCPUs, summing to 19 min.", "r²SCAN relaxation in a fixed cell, 7 runs (cell with vacuum): from 31 s (28 atoms, 12 k-points, 6 steps) to 21 min (70 atoms, 35 k-points, 15 steps) on 16 vCPUs, summing to 44 min.", "r²SCAN single point, 6 runs: from 7 s (14 atoms, 63 k-points) to 20 s (28 atoms, 6 k-points, cell with vacuum) on 4 vCPUs, summing to 76 s.", "r²SCAN single point, 12 runs: from 16 s (42 atoms, 12 k-points, cell with vacuum) to 5.4 min (70 atoms, 64 k-points, cell with vacuum) on 16 vCPUs, summing to 19 min.", "r²SCAN single point with band energies, 2 runs (cell with vacuum): 57 s (42 atoms, 15 k-points, bands at 29 k-points) and 5.6 min (98 atoms, 10 k-points, bands at 18 k-points) on 16 vCPUs (AMD EPYC).", "r²SCAN single point with band energies (14 atoms, 36 k-points, bands at 1 k-point): 3 s on 4 vCPUs (AMD EPYC).", "HSE06 single point with band energies (14 atoms, 36 k-points, bands at 2 k-points): 41 s on 16 vCPUs (Intel Xeon).", "HSE06 single point, 2 runs (cell with vacuum): 90 s (28 atoms, 6 k-points) and 11 min (42 atoms, 12 k-points) on 16 vCPUs (AMD EPYC).", "Together these used 27 vCPU-hours.", "These runs were for 4 cuts of its faces together."]}}